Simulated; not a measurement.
{"material": "VGe₂ on H-terminated diamond(001)", "family": "contacts to diamond", "design": {"semiconductor": "diamond", "face": "(001)", "contact": "VGe2", "termination": "H"}, "name": "VGe₂ on H-terminated diamond(001)", "semiconductor": "diamond", "semiconductor_face": "(001)", "contact": "VGe2", "contact_structure": "CrSi₂ type", "contact_space_group": "P6_222", "spin": "none, so any magnetic order is left out", "terminating_element": "H", "segregated_element": null, "method": "Periodic cells of alternating semiconductor and contact, each with two interfaces and its own orientation of the contact, which takes the strain. The learned potential PET-MAD chose each cell's endings and arrangement. Our DFT code then relaxed all but the semiconductor's middle in r²SCAN (PAW, 480 eV). The shape in which the cell was searched couldn't hold the diamond's dimers in straight rows, so after its relaxation it was doubled, its dimers were aligned, and the potential and then r²SCAN relaxed it again, on the same k-points. A barrier joins r²SCAN's Fermi level to the bulk's HSE06 band edges through the electrostatic potential in that middle, with spin–orbit coupling in the valence edge. It and the interface energy are means of the cell's two interfaces. The interface energy is against the bulk semiconductor and the strained contact, whose strain energy is the learned potential's, at the chemical potentials given, which are in the middle of any range that is left free, and against the pure element for any added atoms. That with no reservoir has each cell at the potentials that favour it least, of those that the two crystals allow. A relaxation has settled once its forces are under 0.12 eV/Å and the next step promises under 0.03 eV, or once they are under 0.35 eV/Å and two steps have gained under 0.03 eV.", "check_against_measurements": {"summary": "This method failed its comparison with measurements on such contacts. Against published hole barriers of 38 contacts on bare or terminated diamond, it was 0.62 eV off (root mean square), and 0.31 eV too high on average. The difference between two contacts or terminations was 0.66 eV off, which ties with the 0.67 eV of predicting none. Compounds and interface energies are unchecked. That comparison came before terminated faces were made to keep their order, and a rerun of most of those cases was no better. The calculated gap is 5.30 eV, against a measured 5.47 (as quoted by Baumann and Nemanich, Journal of Applied Physics 83, 2072, 1998). So these values are this method's, and aren't known to be a real contact's.", "properties": {}}, "notes": ["with one cell, the barrier is that of the arrangement found, and another search could give a different one", "every interface is clean and at 0 K; the search lets the outer 3 to 4 Å of each crystal mix, which for a reactive metal can take up most or all of the contact, as that may be only 11 Å thick", "the search is short and can miss the lowest arrangement, and the barriers have no image lowering or band bending", "the k-mesh is shifted to leave out the zone's centre, so states at a band's very edge aren't sampled; a negative barrier means that the Fermi level lies in the band, and its size is rough", "VASP supplied the band edges' small steps from the k-mesh to the true extrema, and the spin–orbit shift", "each face has one terminating atom for each of its outer atoms, and the search favoured arrangements that keep that layer on it under the contact"], "caution": "Some of these results are doubtful; see the notes after them.", "electron_barrier_eV": 4.96, "hole_barrier_eV": 0.33, "hse06_band_gap_eV": 5.3, "interface_energy_J_per_m2": 1.51, "interface_energy_with_no_reservoir_J_per_m2": 1.59, "values_are": "means over the cells", "cells_without_a_result": 0, "barrier_standard_error_eV": 0.14, "barrier_standard_error_is": "from the 0.14 eV by which such a contact's cells usually scatter", "chemical_potentials_against_the_elements_eV": {"C": 0.0, "V": -0.19, "Ge": -0.1}, "cells": [{"contact_face": "(10-11)", "contact_strains_percent": [5.4, -2.6], "area_angstrom2": 76.1, "formula": "C240H24Ge44V18", "electron_barrier_eV": 4.96, "hole_barrier_eV": 0.33, "interface_energy_J_per_m2": 1.51, "rough_electron_barriers_at_the_semiconductors_upper_and_lower_faces_from_the_field_in_its_middle_eV": [4.83, 5.1], "k_mesh": [6, 2, 1], "largest_force_eV_per_angstrom": 0.327, "relaxation_settled": true, "thickest_mixed_layer_angstrom": 0.0, "contact_atoms": 62, "contact_atoms_over_3.6_angstrom_from_the_semiconductors": 62, "structure_from_the_learned_potential": {"lattice_angstrom": [[-5.035, 0.0, 0.0], [-5.035, -15.106, 0.0], [-1.075, 1.629, 35.376]], "species": ["V", "Ge", "V", "V", "Ge", "Ge", "Ge", "Ge", "Ge", "H", "H", "H", "H", "H", "H", "C", "C", "C", "C", "C", "C", "C", "C", "C", "C", "C", "C", "C", "C", "C", "C", "C", "C", "C", "C", "C", "C", "C", "C", "C", "C", "C", "C", "C", "C", "C", "C", "C", "C", "C", "C", "C", "C", "C", "C", "C", "C", "C", "C", "C", "C", "C", "C", "C", "C", "C", "C", "C", "C", "C", "C", "C", "C", "C", "C", "C", "C", "C", "C", "C", "C", "C", "C", "C", "C", "C", "C", "C", "C", "C", "C", "C", "C", "C", "C", "C", "C", "C", "C", "C", "C", "C", "C", "C", "C", "C", "C", "C", "C", "C", "C", "C", "C", "C", "C", "C", "C", "C", "C", "C", "C", "C", "C", "C", "C", "C", "C", "C", "C", "C", "C", "C", "C", "C", "C", "H", "H", "H", "H", "H", "H", "Ge", "Ge", "Ge", "Ge", "Ge", "V", "V", "Ge", "V", "Ge", "Ge", "Ge", "Ge", "Ge", "V", "V", "V", "Ge", "Ge", "Ge", "Ge", "Ge", "V", "Ge", "V", "V", "Ge", "Ge", "Ge", "Ge", "Ge", "H", "H", "H", "H", "H", "H", "C", "C", "C", "C", "C", "C", "C", "C", "C", "C", "C", "C", "C", "C", "C", "C", "C", "C", "C", "C", "C", "C", "C", "C", "C", "C", "C", "C", "C", "C", "C", "C", "C", "C", "C", "C", "C", "C", "C", "C", "C", "C", "C", "C", "C", "C", "C", "C", "C", "C", "C", "C", "C", "C", "C", "C", "C", "C", "C", "C", "C", "C", "C", "C", "C", "C", "C", "C", "C", "C", "C", "C", "C", "C", "C", "C", "C", "C", "C", "C", "C", "C", "C", "C", "C", "C", "C", "C", "C", "C", "C", "C", "C", "C", "C", "C", "C", "C", "C", "C", "C", "C", "C", "C", "C", "C", "C", "C", "C", "C", "C", "C", "C", "C", "C", "C", "C", "C", "C", "C", "H", "H", "H", "H", "H", "H", "Ge", "Ge", "Ge", "Ge", "Ge", "V", "V", "Ge", "V", "Ge", "Ge", "Ge", "Ge", "Ge", "V", "V", "V", "Ge", "Ge", "Ge", "Ge", "Ge"], "cartesian_positions_angstrom": [[-1.077, -0.242, -13.559], [-6.12, -2.752, -13.418], [-4.918, -4.958, -12.968], [-3.543, -2.06, -12.356], [-5.885, -7.159, -12.071], [-1.96, -4.109, -11.41], [-3.548, -6.218, -11.129], [-1.081, -1.278, -11.13], [-4.488, -3.685, -10.61], [-5.003, -7.55, -8.068], [-5.016, -2.513, -8.054], [-7.572, -7.553, -8.053], [-2.542, -2.521, -8.061], [-4.989, -5.031, -8.052], [-2.547, -5.038, -8.063], [-2.973, 0.004, -7.048], [-4.593, 0.006, -7.055], [-4.577, -5.037, -7.042], [-2.962, -5.036, -7.052], [-4.585, -2.514, -7.051], [-2.97, -2.52, -7.056], [-2.609, -3.776, -6.243], [-2.605, -6.289, -6.239], [-4.936, -6.297, -6.243], [-4.938, -1.258, -6.241], [-2.621, -1.261, -6.241], [-4.939, -3.777, -6.241], [-3.772, -3.775, -5.262], [-3.771, -6.289, -5.262], [-3.779, -1.25, -5.255], [-1.261, -1.265, -5.423], [-6.293, -3.775, -5.426], [-6.287, -6.296, -5.425], [-3.776, -5.032, -4.419], [-3.775, -2.516, -4.407], [-3.776, -7.549, -4.406], [-1.259, -2.517, -4.496], [-3.775, 0.0, -4.401], [-6.295, -5.035, -4.501], [-5.036, -5.036, -3.561], [-5.036, -2.518, -3.561], [-2.518, -5.036, -3.561], [-2.518, -2.518, -3.561], [-2.518, 0.0, -3.561], [0.0, 0.0, -3.561], [-5.036, -3.777, -2.67], [-5.036, -1.259, -2.67], [-2.518, -3.777, -2.67], [-2.518, -1.259, -2.67], [-5.036, -6.294, -2.67], [-2.518, -6.294, -2.67], [-3.777, -6.294, -1.78], [-3.777, -3.777, -1.78], [-6.294, -6.294, -1.78], [-6.294, -3.777, -1.78], [-1.259, -1.259, -1.78], [-3.777, -1.259, -1.78], [-3.777, -5.036, -0.89], [-3.777, -2.518, -0.89], [-6.294, -5.036, -0.89], [-1.259, -2.518, -0.89], [-1.259, 0.0, -0.89], [-3.777, 0.0, -0.89], [-2.518, -7.553, 0.0], [-2.518, -5.036, 0.0], [-5.036, -7.553, 0.0], [-5.036, -5.036, 0.0], [-5.036, -2.518, 0.0], [-2.518, -2.518, 0.0], [-2.518, -6.294, 0.89], [-2.518, -3.777, 0.89], [-5.036, -6.294, 0.89], [-5.036, -3.777, 0.89], [-5.036, -1.259, 0.89], [-2.518, -1.259, 0.89], [-3.777, -1.259, 1.78], [-6.294, -6.294, 1.78], [-1.259, -1.259, 1.78], [-3.777, -6.294, 1.78], [-3.777, -3.777, 1.78], [-1.259, -3.777, 1.78], [-6.294, -7.553, 2.67], [-6.294, -5.036, 2.67], [-3.777, -7.553, 2.67], [-3.777, -5.036, 2.67], [-3.777, -2.518, 2.67], [-1.259, -2.518, 2.67], [-2.518, -2.518, 3.561], [-5.036, -7.553, 3.561], [-5.036, -2.518, 3.561], [-2.518, -7.553, 3.561], [-2.518, -5.036, 3.561], [-5.036, -5.036, 3.561], [-5.035, -6.293, 4.444], [-2.517, -1.26, 4.46], [-5.034, -3.777, 4.443], [-2.518, -3.778, 4.455], [-5.035, -1.255, 4.446], [-2.519, -6.297, 4.451], [-6.281, -6.296, 5.337], [-3.79, -6.294, 5.339], [-6.277, -3.772, 5.336], [-1.24, -1.257, 5.338], [-3.795, -1.257, 5.338], [-3.792, -3.773, 5.338], [-6.28, -5.032, 6.224], [-3.788, -5.032, 6.228], [-1.247, -2.514, 6.226], [-3.788, -2.514, 6.226], [-1.238, 0.0, 6.225], [-6.28, -7.554, 6.232], [-2.518, -7.554, 7.07], [-2.515, -5.039, 7.067], [-5.035, -2.52, 7.171], [-5.035, -5.038, 7.175], [-2.518, -2.516, 7.066], [-5.037, -7.553, 7.18], [-5.04, -1.259, 8.095], [-2.519, -6.296, 7.92], [-5.034, -3.775, 8.097], [-2.515, -3.779, 7.915], [-5.035, -6.293, 8.103], [-2.519, -1.251, 7.915], [-6.392, -6.29, 8.911], [-3.688, -1.253, 8.905], [-3.676, -3.774, 8.909], [-1.357, -3.771, 8.91], [-3.681, -6.293, 8.914], [-1.355, -1.26, 8.909], [-3.324, 0.003, 9.716], [-3.332, -7.556, 9.725], [-1.711, -5.032, 9.726], [-6.751, -2.516, 9.724], [-3.329, -5.035, 9.726], [-3.325, -2.512, 9.712], [-6.316, -7.557, 10.72], [-3.77, -7.555, 10.726], [-6.309, -5.031, 10.728], [-3.768, -5.036, 10.726], [-1.285, -2.518, 10.728], [-3.756, -2.512, 10.715], [-3.036, -1.384, 13.275], [-4.671, -3.799, 13.79], [-4.599, -6.404, 13.848], [-0.51, -0.965, 14.063], [-1.944, -5.463, 14.735], [-2.102, -3.012, 15.027], [-3.477, -0.11, 15.642], [-4.681, -2.318, 16.08], [-4.674, -4.829, 16.233], [-3.346, -6.926, 16.584], [-2.107, -1.56, 17.234], [-2.178, -4.129, 17.257], [-5.926, -6.282, 17.843], [-4.632, -3.339, 18.443], [-4.689, -0.813, 18.44], [-3.423, -5.5, 19.022], [-2.175, -2.629, 19.606], [-2.112, -0.105, 19.599], [-5.922, -4.714, 20.198], [-7.21, -6.867, 20.784], [-4.624, -1.883, 20.81], [-3.351, -4.071, 21.465], [-3.596, -7.794, -13.564], [-8.638, -10.306, -13.421], [-7.436, -12.51, -12.958], [-6.053, -9.61, -12.356], [-8.411, -14.713, -12.06], [-4.449, -11.647, -11.396], [-6.047, -13.773, -11.145], [-3.576, -8.835, -11.14], [-6.964, -11.245, -10.589], [-7.569, -15.094, -8.049], [-7.567, -10.088, -8.044], [-10.069, -15.087, -8.054], [-5.019, -10.081, -8.061], [-7.564, -12.583, -8.046], [-5.025, -12.586, -8.054], [-4.578, -7.552, -7.061], [-7.999, -7.55, -7.049], [-7.998, -12.589, -7.044], [-4.586, -12.585, -7.053], [-8.001, -10.074, -7.042], [-4.584, -10.071, -7.058], [-4.938, -11.324, -6.237], [-4.946, -13.845, -6.239], [-7.651, -13.85, -6.228], [-7.647, -8.808, -6.24], [-4.93, -8.806, -6.243], [-7.644, -11.329, -6.229], [-6.289, -11.328, -5.419], [-6.296, -13.849, -5.419], [-6.289, -8.806, -5.422], [-3.772, -8.81, -5.258], [-8.811, -11.326, -5.246], [-8.821, -13.844, -5.246], [-6.295, -12.588, -4.488], [-6.293, -10.067, -4.492], [-6.296, -15.11, -4.492], [-3.776, -10.062, -4.402], [-6.294, -7.554, -4.496], [-8.812, -12.585, -4.401], [-7.553, -12.589, -3.561], [-7.553, -10.071, -3.561], [-5.035, -12.589, -3.561], [-5.035, -10.071, -3.561], [-5.035, -7.553, -3.561], [-2.518, -7.553, -3.561], [-7.553, -11.33, -2.67], [-7.553, -8.812, -2.67], [-5.035, -11.33, -2.67], [-5.035, -8.812, -2.67], [-7.553, -13.848, -2.67], [-5.035, -13.848, -2.67], [-6.294, -13.848, -1.78], [-6.294, -11.33, -1.78], [-8.812, -13.848, -1.78], [-8.812, -11.33, -1.78], [-3.777, -8.812, -1.78], [-6.294, -8.812, -1.78], [-6.294, -12.589, -0.89], [-6.294, -10.071, -0.89], [-8.812, -12.589, -0.89], [-3.777, -10.071, -0.89], [-3.777, -7.553, -0.89], [-6.294, -7.553, -0.89], [-5.035, -15.106, 0.0], [-5.035, -12.589, 0.0], [-7.553, -15.106, 0.0], [-7.553, -12.589, 0.0], [-7.553, -10.071, 0.0], [-5.035, -10.071, 0.0], [-5.035, -13.848, 0.89], [-5.035, -11.33, 0.89], [-7.553, -13.848, 0.89], [-7.553, -11.33, 0.89], [-7.553, -8.812, 0.89], [-5.035, -8.812, 0.89], [-6.294, -8.812, 1.78], [-8.812, -13.848, 1.78], [-3.777, -8.812, 1.78], [-6.294, -13.848, 1.78], [-6.294, -11.33, 1.78], [-3.777, -11.33, 1.78], [-8.812, -15.106, 2.67], [-8.812, -12.589, 2.67], [-6.294, -15.106, 2.67], [-6.294, -12.589, 2.67], [-6.294, -10.071, 2.67], [-3.777, -10.071, 2.67], [-5.035, -10.071, 3.561], [-7.553, -15.106, 3.561], [-7.553, -10.071, 3.561], [-5.035, -15.106, 3.561], [-5.035, -12.589, 3.561], [-7.553, -12.589, 3.561], [-7.553, -13.847, 4.46], [-5.035, -8.814, 4.444], [-7.554, -11.328, 4.455], [-5.036, -11.329, 4.442], [-7.555, -8.81, 4.451], [-5.034, -13.851, 4.446], [-8.83, -13.85, 5.339], [-6.275, -13.85, 5.337], [-8.83, -11.333, 5.337], [-3.79, -8.812, 5.34], [-6.281, -8.812, 5.337], [-6.278, -11.334, 5.337], [-8.825, -12.592, 6.224], [-6.285, -12.593, 6.225], [-3.79, -10.075, 6.228], [-6.282, -10.075, 6.226], [-3.793, -7.553, 6.233], [-8.835, -15.107, 6.225], [-5.036, -15.105, 7.181], [-5.037, -12.586, 7.17], [-7.554, -10.069, 7.067], [-7.556, -12.592, 7.064], [-5.036, -10.067, 7.175], [-7.554, -15.107, 7.056], [-7.555, -8.812, 7.921], [-5.039, -13.844, 8.095], [-7.557, -11.331, 7.915], [-5.035, -11.331, 8.099], [-7.556, -13.855, 7.916], [-5.035, -8.812, 8.103], [-8.723, -13.848, 8.908], [-6.391, -8.815, 8.911], [-6.396, -11.335, 8.906], [-3.68, -11.333, 8.914], [-6.391, -13.85, 8.907], [-3.682, -8.819, 8.916], [-6.75, -7.552, 9.718], [-6.745, -15.107, 9.721], [-3.328, -12.593, 9.724], [-8.367, -10.075, 9.734], [-6.752, -12.592, 9.717], [-6.752, -10.074, 9.718], [-8.769, -15.107, 10.727], [-6.331, -15.105, 10.731], [-8.789, -12.591, 10.73], [-6.321, -12.59, 10.719], [-3.762, -10.071, 10.738], [-6.319, -10.067, 10.72], [-5.509, -8.932, 13.246], [-7.161, -11.347, 13.805], [-7.137, -13.96, 13.825], [-2.997, -8.534, 14.047], [-4.452, -13.016, 14.747], [-4.611, -10.568, 15.026], [-5.994, -7.665, 15.631], [-7.201, -9.869, 16.086], [-7.192, -12.382, 16.238], [-5.867, -14.48, 16.584], [-4.624, -9.112, 17.229], [-4.697, -11.681, 17.261], [-8.446, -13.834, 17.85], [-7.151, -10.892, 18.447], [-7.206, -8.367, 18.44], [-5.941, -13.052, 19.028], [-4.692, -10.182, 19.606], [-4.631, -7.658, 19.596], [-8.438, -12.266, 20.205], [-9.727, -14.419, 20.789], [-7.139, -9.437, 20.815], [-5.865, -11.625, 21.466]]}, "structure_relaxed_in_r2scan": {"lattice_angstrom": [[-5.035, 0.0, 0.0], [-5.035, -15.106, 0.0], [-1.122, 1.566, 35.564]], "species": ["V", "Ge", "V", "V", "Ge", "Ge", "Ge", "Ge", "Ge", "H", "H", "H", "H", "H", "H", "C", "C", "C", "C", "C", "C", "C", "C", "C", "C", "C", "C", "C", "C", "C", "C", "C", "C", "C", "C", "C", "C", "C", "C", "C", "C", "C", "C", "C", "C", "C", "C", "C", "C", "C", "C", "C", "C", "C", "C", "C", "C", "C", "C", "C", "C", "C", "C", "C", "C", "C", "C", "C", "C", "C", "C", "C", "C", "C", "C", "C", "C", "C", "C", "C", "C", "C", "C", "C", "C", "C", "C", "C", "C", "C", "C", "C", "C", "C", "C", "C", "C", "C", "C", "C", "C", "C", "C", "C", "C", "C", "C", "C", "C", "C", "C", "C", "C", "C", "C", "C", "C", "C", "C", "C", "C", "C", "C", "C", "C", "C", "C", "C", "C", "C", "C", "C", "C", "C", "C", "H", "H", "H", "H", "H", "H", "Ge", "Ge", "Ge", "Ge", "Ge", "V", "V", "Ge", "V", "Ge", "Ge", "Ge", "Ge", "Ge", "V", "V", "V", "Ge", "Ge", "Ge", "Ge", "Ge", "V", "Ge", "V", "V", "Ge", "Ge", "Ge", "Ge", "Ge", "H", "H", "H", "H", "H", "H", "C", "C", "C", "C", "C", "C", "C", "C", "C", "C", "C", "C", "C", "C", "C", "C", "C", "C", "C", "C", "C", "C", "C", "C", "C", "C", "C", "C", "C", "C", "C", "C", "C", "C", "C", "C", "C", "C", "C", "C", "C", "C", "C", "C", "C", "C", "C", "C", "C", "C", "C", "C", "C", "C", "C", "C", "C", "C", "C", "C", "C", "C", "C", "C", "C", "C", "C", "C", "C", "C", "C", "C", "C", "C", "C", "C", "C", "C", "C", "C", "C", "C", "C", "C", "C", "C", "C", "C", "C", "C", "C", "C", "C", "C", "C", "C", "C", "C", "C", "C", "C", "C", "C", "C", "C", "C", "C", "C", "C", "C", "C", "C", "C", "C", "C", "C", "C", "C", "C", "C", "H", "H", "H", "H", "H", "H", "Ge", "Ge", "Ge", "Ge", "Ge", "V", "V", "Ge", "V", "Ge", "Ge", "Ge", "Ge", "Ge", "V", "V", "V", "Ge", "Ge", "Ge", "Ge", "Ge"], "cartesian_positions_angstrom": [[-1.003, -0.204, -13.658], [-6.066, -2.763, -13.516], [-4.824, -4.962, -13.101], [-3.511, -2.077, -12.419], [-5.852, -7.159, -12.221], [-2.027, -4.198, -11.563], [-3.571, -6.248, -11.156], [-1.042, -1.262, -11.266], [-4.566, -3.686, -10.687], [-4.991, -7.55, -8.065], [-5.007, -2.509, -8.06], [-7.565, -7.557, -8.063], [-2.546, -2.517, -8.065], [-4.997, -5.035, -8.063], [-2.54, -5.032, -8.06], [-2.962, 0.001, -7.05], [-4.584, 0.002, -7.058], [-4.577, -5.035, -7.054], [-2.955, -5.036, -7.049], [-4.583, -2.517, -7.053], [-2.961, -2.517, -7.054], [-2.602, -3.775, -6.239], [-2.598, -6.296, -6.238], [-4.938, -6.295, -6.244], [-4.944, -1.256, -6.246], [-2.604, -1.258, -6.241], [-4.941, -3.776, -6.242], [-3.774, -3.78, -5.25], [-3.772, -6.302, -5.251], [-3.776, -1.262, -5.25], [-1.255, -1.257, -5.434], [-6.287, -3.773, -5.431], [-6.284, -6.296, -5.43], [-3.775, -5.041, -4.406], [-3.777, -2.522, -4.405], [-3.775, -7.561, -4.406], [-1.258, -2.514, -4.501], [-3.776, -0.002, -4.404], [-6.295, -5.034, -4.501], [-5.036, -5.036, -3.561], [-5.036, -2.518, -3.561], [-2.518, -5.036, -3.561], [-2.518, -2.518, -3.561], [-2.518, 0.0, -3.561], [0.0, 0.0, -3.561], [-5.036, -3.777, -2.67], [-5.036, -1.259, -2.67], [-2.518, -3.777, -2.67], [-2.518, -1.259, -2.67], [-5.036, -6.294, -2.67], [-2.518, -6.294, -2.67], [-3.777, -6.294, -1.78], [-3.777, -3.777, -1.78], [-6.294, -6.294, -1.78], [-6.294, -3.777, -1.78], [-1.259, -1.259, -1.78], [-3.777, -1.259, -1.78], [-3.777, -5.036, -0.89], [-3.777, -2.518, -0.89], [-6.294, -5.036, -0.89], [-1.259, -2.518, -0.89], [-1.259, 0.0, -0.89], [-3.777, 0.0, -0.89], [-2.518, -7.553, 0.0], [-2.518, -5.036, 0.0], [-5.036, -7.553, 0.0], [-5.036, -5.036, 0.0], [-5.036, -2.518, 0.0], [-2.518, -2.518, 0.0], [-2.518, -6.294, 0.89], [-2.518, -3.777, 0.89], [-5.036, -6.294, 0.89], [-5.036, -3.777, 0.89], [-5.036, -1.259, 0.89], [-2.518, -1.259, 0.89], [-3.777, -1.259, 1.78], [-6.294, -6.294, 1.78], [-1.259, -1.259, 1.78], [-3.777, -6.294, 1.78], [-3.777, -3.777, 1.78], [-1.259, -3.777, 1.78], [-6.294, -7.553, 2.67], [-6.294, -5.036, 2.67], [-3.777, -7.553, 2.67], [-3.777, -5.036, 2.67], [-3.777, -2.518, 2.67], [-1.259, -2.518, 2.67], [-2.518, -2.518, 3.561], [-5.036, -7.553, 3.561], [-5.036, -2.518, 3.561], [-2.518, -7.553, 3.561], [-2.518, -5.036, 3.561], [-5.036, -5.036, 3.561], [-5.032, -6.294, 4.45], [-2.517, -1.258, 4.448], [-5.035, -3.776, 4.447], [-2.517, -3.776, 4.456], [-5.033, -1.26, 4.444], [-2.518, -6.293, 4.465], [-6.276, -6.298, 5.346], [-3.791, -6.295, 5.35], [-6.28, -3.778, 5.343], [-1.247, -1.26, 5.335], [-3.786, -1.26, 5.338], [-3.79, -3.774, 5.343], [-6.281, -5.037, 6.23], [-3.792, -5.032, 6.232], [-1.245, -2.517, 6.231], [-3.793, -2.516, 6.234], [-1.251, -0.001, 6.227], [-6.278, -7.554, 6.237], [-2.52, -7.554, 7.069], [-2.518, -5.036, 7.07], [-5.038, -2.513, 7.184], [-5.037, -5.037, 7.179], [-2.518, -2.513, 7.072], [-5.035, -7.554, 7.185], [-5.043, -1.253, 8.111], [-2.523, -6.295, 7.922], [-5.041, -3.776, 8.104], [-2.522, -3.774, 7.918], [-5.04, -6.293, 8.114], [-2.522, -1.258, 7.922], [-6.392, -6.296, 8.92], [-3.692, -1.254, 8.91], [-3.694, -3.777, 8.908], [-1.352, -3.779, 8.912], [-3.689, -6.296, 8.92], [-1.356, -1.254, 8.914], [-3.336, 0.002, 9.725], [-3.33, -7.552, 9.731], [-1.711, -5.035, 9.726], [-6.752, -2.518, 9.717], [-3.33, -5.031, 9.72], [-3.339, -2.518, 9.713], [-6.32, -7.554, 10.734], [-3.759, -7.551, 10.736], [-6.316, -5.037, 10.731], [-3.761, -5.033, 10.724], [-1.29, -2.522, 10.724], [-3.774, -2.524, 10.716], [-3.193, -1.37, 13.332], [-4.684, -3.794, 13.873], [-4.713, -6.354, 13.79], [-0.676, -0.84, 14.23], [-1.96, -5.44, 14.875], [-2.093, -2.98, 15.035], [-3.438, -0.079, 15.744], [-4.645, -2.296, 16.133], [-4.647, -4.854, 16.294], [-3.324, -6.921, 16.68], [-2.091, -1.567, 17.328], [-2.136, -4.111, 17.322], [-5.895, -6.256, 17.949], [-4.618, -3.369, 18.498], [-4.651, -0.821, 18.478], [-3.338, -5.52, 19.094], [-2.152, -2.668, 19.717], [-2.102, -0.117, 19.694], [-5.902, -4.78, 20.247], [-7.179, -6.92, 20.884], [-4.619, -1.916, 20.863], [-3.329, -4.122, 21.508], [-3.523, -7.757, -13.663], [-8.586, -10.318, -13.522], [-7.339, -12.509, -13.091], [-6.022, -9.632, -12.417], [-8.369, -14.709, -12.214], [-4.537, -11.748, -11.56], [-6.087, -13.799, -11.142], [-3.547, -8.814, -11.274], [-7.077, -11.243, -10.675], [-7.581, -15.111, -8.061], [-7.568, -10.063, -8.057], [-10.05, -15.107, -8.062], [-4.997, -10.064, -8.066], [-7.566, -12.588, -8.06], [-4.999, -12.587, -8.058], [-4.575, -7.556, -7.054], [-7.988, -7.554, -7.055], [-7.993, -12.59, -7.054], [-4.575, -12.588, -7.051], [-7.992, -10.072, -7.05], [-4.577, -10.072, -7.056], [-4.94, -11.33, -6.246], [-4.948, -13.846, -6.249], [-7.642, -13.846, -6.238], [-7.634, -8.813, -6.24], [-4.938, -8.815, -6.244], [-7.635, -11.334, -6.24], [-6.284, -11.328, -5.429], [-6.291, -13.849, -5.427], [-6.285, -8.815, -5.434], [-3.771, -8.821, -5.249], [-8.808, -11.339, -5.253], [-8.817, -13.85, -5.252], [-6.296, -12.587, -4.5], [-6.297, -10.069, -4.499], [-6.296, -15.11, -4.499], [-3.776, -10.082, -4.405], [-6.295, -7.558, -4.502], [-8.811, -12.594, -4.402], [-7.553, -12.589, -3.561], [-7.553, -10.071, -3.561], [-5.035, -12.589, -3.561], [-5.035, -10.071, -3.561], [-5.035, -7.553, -3.561], [-2.518, -7.553, -3.561], [-7.553, -11.33, -2.67], [-7.553, -8.812, -2.67], [-5.035, -11.33, -2.67], [-5.035, -8.812, -2.67], [-7.553, -13.848, -2.67], [-5.035, -13.848, -2.67], [-6.294, -13.848, -1.78], [-6.294, -11.33, -1.78], [-8.812, -13.848, -1.78], [-8.812, -11.33, -1.78], [-3.777, -8.812, -1.78], [-6.294, -8.812, -1.78], [-6.294, -12.589, -0.89], [-6.294, -10.071, -0.89], [-8.812, -12.589, -0.89], [-3.777, -10.071, -0.89], [-3.777, -7.553, -0.89], [-6.294, -7.553, -0.89], [-5.035, -15.106, 0.0], [-5.035, -12.589, 0.0], [-7.553, -15.106, 0.0], [-7.553, -12.589, 0.0], [-7.553, -10.071, 0.0], [-5.035, -10.071, 0.0], [-5.035, -13.848, 0.89], [-5.035, -11.33, 0.89], [-7.553, -13.848, 0.89], [-7.553, -11.33, 0.89], [-7.553, -8.812, 0.89], [-5.035, -8.812, 0.89], [-6.294, -8.812, 1.78], [-8.812, -13.848, 1.78], [-3.777, -8.812, 1.78], [-6.294, -13.848, 1.78], [-6.294, -11.33, 1.78], [-3.777, -11.33, 1.78], [-8.812, -15.106, 2.67], [-8.812, -12.589, 2.67], [-6.294, -15.106, 2.67], [-6.294, -12.589, 2.67], [-6.294, -10.071, 2.67], [-3.777, -10.071, 2.67], [-5.035, -10.071, 3.561], [-7.553, -15.106, 3.561], [-7.553, -10.071, 3.561], [-5.035, -15.106, 3.561], [-5.035, -12.589, 3.561], [-7.553, -12.589, 3.561], [-7.553, -13.849, 4.45], [-5.036, -8.812, 4.45], [-7.554, -11.33, 4.456], [-5.034, -11.33, 4.448], [-7.553, -8.814, 4.464], [-5.035, -13.846, 4.445], [-8.823, -13.848, 5.339], [-6.283, -13.846, 5.338], [-8.825, -11.332, 5.343], [-3.793, -8.809, 5.346], [-6.278, -8.809, 5.346], [-6.281, -11.329, 5.342], [-8.828, -12.591, 6.234], [-6.282, -12.588, 6.234], [-3.792, -10.071, 6.229], [-6.281, -10.07, 6.23], [-3.794, -7.553, 6.235], [-8.824, -15.108, 6.231], [-5.039, -15.106, 7.174], [-5.037, -12.587, 7.184], [-7.554, -10.07, 7.068], [-7.556, -12.592, 7.075], [-5.036, -10.062, 7.176], [-7.554, -15.107, 7.073], [-7.558, -8.812, 7.922], [-5.045, -13.849, 8.11], [-7.558, -11.329, 7.918], [-5.042, -11.323, 8.102], [-7.56, -13.85, 7.92], [-5.041, -8.812, 8.117], [-8.727, -13.85, 8.911], [-6.393, -8.81, 8.921], [-6.388, -11.329, 8.909], [-3.694, -11.333, 8.908], [-6.396, -13.85, 8.912], [-3.689, -8.808, 8.92], [-6.75, -7.552, 9.73], [-6.749, -15.105, 9.73], [-3.336, -12.59, 9.721], [-8.367, -10.075, 9.717], [-6.749, -12.586, 9.718], [-6.748, -10.074, 9.72], [-8.804, -15.102, 10.729], [-6.322, -15.104, 10.737], [-8.799, -12.586, 10.727], [-6.324, -12.576, 10.725], [-3.76, -10.069, 10.722], [-6.314, -10.074, 10.723], [-5.696, -8.914, 13.313], [-7.185, -11.345, 13.881], [-7.227, -13.903, 13.805], [-3.179, -8.4, 14.227], [-4.477, -12.99, 14.88], [-4.603, -10.531, 15.033], [-5.954, -7.641, 15.734], [-7.163, -9.848, 16.141], [-7.168, -12.406, 16.3], [-5.845, -14.472, 16.69], [-4.603, -9.12, 17.325], [-4.654, -11.662, 17.325], [-8.415, -13.804, 17.958], [-7.137, -10.921, 18.504], [-7.172, -8.374, 18.481], [-5.857, -13.068, 19.102], [-4.672, -10.221, 19.716], [-4.622, -7.671, 19.69], [-8.418, -12.33, 20.256], [-9.696, -14.47, 20.887], [-7.134, -9.469, 20.868], [-5.844, -11.673, 21.518]]}}], "notes_on_the_results": {"notes": ["at hole barriers under 0.59 eV the Fermi level is inside r²SCAN's own valence band, whose holes may hold the barrier up", "the search could add or remove atoms at the chemical potentials given, as if from a reservoir, and the interface energy includes what that gained; had the two crystals been their only source, with pure elements left over, the same cells would give 1.59 J/m², or less if those elements reacted in turn"]}, "run_times": ["structure search with the learned potential PET-MAD (163 atoms): 1,618 s on 16 vCPUs (AMD EPYC).", "r²SCAN relaxation in our DFT code (163 atoms): 325 s on 16 vCPUs (Intel Xeon).", "relaxation with the learned potential PET-MAD (326 atoms): 62 s on 16 vCPUs (Intel Xeon).", "r²SCAN relaxation in our DFT code (326 atoms): 1,479 s on 16 vCPUs (Intel Xeon).", "r²SCAN single point in our DFT code (326 atoms): 646 s on 16 vCPUs (Intel Xeon)."]}